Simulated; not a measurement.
{"formula": "ScZrCo4", "space_group": "F-43m", "property": "magnetocrystalline anisotropy and orbital moments", "method": {"name": "r²SCAN with spin–orbit coupling, by second variation with a local stand-in for r²SCAN's exchange–correlation kernel in the spins' response", "program": "dft", "known_error": "We haven't tested its orbital moments against measurements."}, "notes": ["Orbital moments are means over a site's atoms, within atomic spheres, in second variation, and positive where parallel to the atom's spin.", "The finest k-mesh has 512 points, with 57 empty bands and a smearing of 0.1 eV.", "The remaining notes are on the crystal's structure and ground state.", "r²SCAN puts the magnetic metals Cr, Fe and Co too low in energy beside many of their compounds, so one that has been made can seem unstable, most of all where that element is among its competing phases.", "r²SCAN can give a metal moments that are too large, or that the real one lacks, and can choose the wrong order."], "values": {"anisotropy_constant_MJ_per_m3": null, "spin_magnetisation_T": 0.54, "orbital_moments_μB": {"spins along a": {"Sc": -0.011, "Zr": -0.015, "Co": 0.067}}}, "structure": {"cell": {"a": 6.907}, "sites": [["Sc", "4a", 0, 0, 0], ["Zr", "4c", 0.25, 0.25, 0.25], ["Co", "16e", 0.6251, 0.6251, 0.6251]], "relaxed_in": "r²SCAN", "starting_structure": "a calculated one from the Alexandria database"}, "ground_state": {"method": "r²SCAN", "program": "dft", "energy_above_hull_meV_per_atom": 14, "magnetic_order": "ferromagnetic"}, "notes_on_the_results": {"notes": ["Spin–orbit coupling is added to the collinear state by second variation. In r²SCAN the spin moments within atomic spheres are Sc −0.37, Zr −0.43, Co 1.39 μB.", "The crystal and its order are cubic, so to second order in the coupling no direction is favoured. The fourth-order constant that is left isn't calculated. In a metal it is usually some hundredths of a MJ/m³, but can be much more where an atom has a large orbital moment."]}, "run_times": {"this_property": ["r²SCAN single point with force-theorem magnetic anisotropy (6 atoms, 8×8×8 k-mesh, spin-polarised): 44 s on 4 vCPUs (AMD EPYC)."]}}